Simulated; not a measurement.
{"step": "Al(C2H5)2(Cp)* → Al(C2H5)2* + (Cp)*", "abbreviations": {"Cp": "cyclopentadienyl, C5H5"}, "face": "Al₃Ta(110)", "about": "Part of a network of reactions for the thermal atomic layer deposition of Al3Ta on itself. The slab was cut from the crystal at rev-vdW-DF2's lattice (a = 3.846, c = 8.550 Å), and is 8.1 Å thick, with its lowest 57% of atoms held and Al outermost. In rev-vdW-DF2 it had the lowest surface energy of 23 endings of 9 low-index faces that aren't polar, each in its smallest cell, at chemical potentials midway between those of the film's equilibria with its two neighbouring solids. In rev-vdW-DF2's tests of this slab with Cl, CO and an adatom, a finer k-mesh than the energies' moved an energy of adsorption by up to 0.01 eV (0.7%), a wider cell (where the site was the same) by 0.01 eV (0.6%), and more held layers by 0.04 eV (2.3%), where the percentages are of those energies' mean size.", "method": "Plane-wave PAW DFT in our DFT code. rev-vdW-DF2 made the structures and vibrations, from starts that learned potentials proposed, and r²SCAN+rVV10, optB88-vdW and RPBE are single points on those structures. optB88-vdW is close kin to rev-vdW-DF2, so their agreement shows little, and RPBE has no dispersion, so it binds large fragments too weakly. A star marks what is adsorbed. Each fragment is alone in its cell on a clean face, where a film that grows is crowded and rough. Energies are electronic, with no zero-point energy unless they say so. The slab is Al88Ta24, with its lowest 64 atoms held, in a cell of 1.86 nm² by 27.5 Å, with a dipole correction. Its k-mesh is 2×2 shifted for structures and 3×3 shifted for energies, which are extrapolated from a Gaussian smearing of 0.2 eV. Each energy had a search for lower electronic states. rev-vdW-DF2's also tested for a magnet, and the other methods have spin only where it found one. Wavenumbers are with the slab held still, so by the reduced mass the stretch of a bond to one of its atoms is too low, by up to about half where that atom is much the lighter. Reactants and products are each at their lowest found, and apart, from runs that aren't among those timed here. Free molecules and solids were relaxed in rev-vdW-DF2 too, in cells and meshes of their own, and each method has one cutoff for them and the slab. Atoms count as bonded within 1.22 times the sum of their covalent radii plus 0.1 Å, and hollows of different stacking aren't told apart.", "search": "The learned potential PET-MAD began 64 scans, and refined the lowest, which it also tried at 24 other places. Another learned potential climbed from 32 copies of the lowest tops. A second search began from a low pose of Al(C2H5)2(Cp)* that DFT had relaxed. DFT tried 4 of the lowest paths, and a lower one may exist. Moves between sites and conformers are taken to be faster than the step. One calculator jumped between all these structures, which is the likely cause of any warning on its trajectory's energy.", "known_errors": ["Against 15 barriers of small molecules on Ru, Rh, Ir and NiAl, derived from measurements (three are those of functionals that match molecular beams, one of them RPBE), the mean absolute error was 0.41 eV (46% of the mean size) in rev-vdW-DF2, 0.50 (55%) in r²SCAN+rVV10, 0.35 (39%) in optB88-vdW and 0.16 (18%) in RPBE. On average rev-vdW-DF2 put the 7 from the gas 0.56 eV (77%) too low, the 5 splittings on the surface 0.29 eV (31%) too low and the 3 recombinations 0.28 eV (22%) too high. In rev-vdW-DF2, 29 differences between them of over 0.2 eV (0.87 on average) were 58% off, and 86% had the right sign. So rev-vdW-DF2 missed our pass mark (0.2 eV and 25%, with differences under 50% off and 85% right in sign). RPBE met it. Trends between faces are barely tested. No measured case had a halogen, a precursor or a large ligand, or was on Mo or a silicide.", "In all 26 whole reactions that were checked against tabulated enthalpies (of metal halides, carbonyls and RuO₄), all four methods put the way from the gaseous precursor to the film too far uphill, by a mean 1.6 to 1.9 eV a molecule (47% to 57% of the mean size). Their spread doesn't show this error, and how it's shared among the steps is unknown.", "A random 162 steps were searched again on PET-MAD alone, about three times as hard and from another seed. In rev-vdW-DF2 its top was over 0.1 eV lower (about 14% of a typical barrier) in 24, and that much higher in 11. Only 10 of the lower ones were converged saddles that lead to the products, and those were at most 0.5 eV lower.", "As a test of the program alone, VASP made r²SCAN+rVV10 single points on the same structures for 1099 steps of smaller fragments without spin. Its barriers differed from our DFT code's by a mean 0.004 eV (0.6% of their mean size), and by at most 0.03."], "outcome": "The top is a saddle that was converged on DFT's forces, with a negative curvature along its mode. DFT relaxations from its two sides gave the structures before and after it. Those could stop at 0.05 eV/Å, so either may be a shelf and no true minimum.", "top_above_the_reactants_eV": {"r²SCAN+rVV10": 0.82, "optB88-vdW": 0.63, "RPBE": 0.56}, "top_above_the_free_molecule_eV": {"r²SCAN+rVV10": -0.85, "optB88-vdW": -0.85, "RPBE": 0.73, "signs": "differ, but only by RPBE's"}, "reaction_energy_eV": {"rev-vdW-DF2": -0.08, "r²SCAN+rVV10": 0.06, "optB88-vdW": -0.13, "RPBE": -0.55, "range": "0.61 eV, 298% of their mean size (0.19 eV without RPBE)", "signs": "differ"}, "rates": {"about": "By transition-state theory, at kT/h over the highest in free energy of the top and the two sides, with no tunnelling, diffusion or count of equivalent paths. Where two fragments meet, a constant is per site, and is to be multiplied by both coverages. The adsorbate's atoms vibrate harmonically on a rigid slab, with imaginary modes and those under 50 cm⁻¹ raised to that, which understates the entropy of what is loosely bound.", "°C": [200, 300, 400], "forward": {"rev-vdW-DF2_zero_point_change_to_the_top_eV": -0.01, "rev-vdW-DF2_prefactor_over_the_top_at_300_°C_per_s": "5.0e+12", "log10_rate_constant_per_s": {"rev-vdW-DF2": [5.5, 6.8, 7.7], "r²SCAN+rVV10": [4.0, 5.6, 6.6], "optB88-vdW": [6.1, 7.3, 8.1], "RPBE": [6.8, 7.9, 8.6], "range": [2.8, 2.3, 2.0], "range_without_RPBE": [2.1, 1.7, 1.5]}}, "backward": {"rev-vdW-DF2_zero_point_change_to_the_top_eV": 0.01, "rev-vdW-DF2_prefactor_over_the_top_at_300_°C_per_s": "1.1e+11", "log10_rate_constant_per_s": {"rev-vdW-DF2": [2.9, 4.3, 5.3], "r²SCAN+rVV10": [2.9, 4.3, 5.3], "optB88-vdW": [2.9, 4.3, 5.3], "RPBE": [-0.8, 1.2, 2.7], "range": [3.7, 3.1, 2.6], "range_without_RPBE": [0.0, 0.0, 0.0]}}, "from_the_gas": {"about": "Of an ideal gas that is trapped at every collision, and then either leaves or takes this step, on 15 sites a nm².", "collisions_per_site_and_s_at_10_Pa": [6600.0, 6000.0, 5500.0], "log10_chance_per_collision": {"rev-vdW-DF2": [0.0, -0.1, -0.6], "r²SCAN+rVV10": [0.0, -0.1, -0.5], "optB88-vdW": [0.0, -0.1, -0.5], "RPBE": [-14.7, -13.3, -12.2], "range": [14.7, 13.2, 11.7], "range_without_RPBE": [0.0, 0.0, 0.1]}}}, "in_rev-vdW-DF2": {"apart": {"Al(C2H5)2(Cp)*": "Al to 2 Al and 1 Ta; C to 1 Al (×2)", "Al(C2H5)2*": "Al to 4 Al and 1 Ta", "(Cp)*": "C to 1 Al (×2)"}, "along_the_path": {"before": {"eV_against_the_top_on_the_structures_mesh": -0.68, "parting_Al1–C20_Å": 2.15, "bonded": "Al to 2 Al and 1 Ta; C to 1 Al (×2)"}, "top": {"eV_against_the_top_on_the_structures_mesh": 0.0, "parting_Al1–C20_Å": 2.92, "bonded": "Al to 2 Al and 1 Ta; C to 1 Al (×2)"}, "after": {"eV_against_the_top_on_the_structures_mesh": -0.23, "parting_Al1–C20_Å": 3.68, "bonded": "Al to 2 Al and 1 Ta; C to 1 Al (×2)"}}, "at_the_top": {"bonds_to_the_slab_Å": {"Al1–Al(s)": [2.64, 2.71], "Al1–Ta(s)": [2.74], "C2–Al(s)": [2.28], "C18–Al(s)": [2.22]}, "own_bonds_Å": {"Al1–C2": 2.2, "C2–C5": 1.54, "Al1–C9": 2.02, "C9–C12": 1.53, "C16–C18": 1.45, "C18–C20": 1.45, "C20–C22": 1.4, "C16–C24": 1.39, "C22–C24": 1.43}, "bader_charge_e": "not given, as its basins were doubtful", "work_function_eV": {"clean": 4.01, "with_it": 3.96}, "d_band_centre_of_the_bonded_atoms_when_clean_eV": 0.47, "largest_move_of_a_slab_atom_Å": 0.3, "wavenumbers_cm-1": "59i 44 65 74 92 102 105 117 129 140 151 157 172 196 211 228 276 290 304 356 507 543 579 586 593 697 724 747 803 816 842 870 881 889 935 947 967 977 997 1004 1045 1063 1109 1160 1179 1207 1209 1235 1311 1355 1363 1365 1386 1393 1399 1432 1441 1443 1449 1465 2828 2870 2901 2910 2915 2948 2958 2969 2992 2992 3061 3098 3111 3126 3132", "structure_Å": "Al1 0.00 0.00 1.51; C2 2.01 0.09 2.38; H3 2.99 0.57 2.12; H4 1.64 0.82 3.13; C5 2.34 -1.26 3.05; H6 1.48 -1.65 3.61; H7 3.17 -1.18 3.76; H8 2.62 -2.02 2.30; C9 -0.85 1.15 2.93; H10 -0.36 2.14 2.83; H11 -0.48 0.76 3.90; C12 -2.37 1.32 2.97; H13 -2.75 1.77 2.03; H14 -2.69 1.98 3.79; H15 -2.88 0.36 3.09; C16 -1.61 -4.38 2.47; H17 -1.40 -5.41 2.20; C18 -0.62 -3.32 2.49; H19 0.43 -3.51 2.74; C20 -1.32 -2.15 2.96; H21 -0.86 -1.24 3.35; C22 -2.68 -2.45 3.07; H23 -3.47 -1.77 3.38; C24 -2.85 -3.84 2.78; H25 -3.80 -4.38 2.80; Ta(s) -0.22 -0.44 -1.19; Al(s) 0.04 2.17 -0.11; Al(s) 2.23 0.38 0.13; Al(s) -0.47 -3.05 0.29"}}, "notes": ["Whatever has over nine atoms other than H is in a wider cell than the rest. Each energy is taken against its own cell's clean slab.", "In RPBE the reactant lies above the free molecule at this structure, so that method's rates here mean little.", "No barrier was sought between the gas and its adsorbed state."], "run_times": ["a search for a fragment's poses with the learned potential PET-MAD (137 atoms): 2,169 s on 16 vCPUs (Intel Xeon).", "a search for a step's saddles with the learned potential PET-MAD, 2 runs (137 atoms): 3,778 to 7,563 s each on 16 vCPUs (AMD EPYC 9755, Intel Xeon).", "rev-vdW-DF2 search for a saddle and its ends in our DFT code, with the learned potential PET-MAD choosing the steps, 3 runs (137 atoms): 1,969 to 3,992 s each on 16 vCPUs (AMD EPYC 9755, Intel Xeon).", "rev-vdW-DF2 relaxation of a slab in our DFT code (112 atoms): 74 s on 16 vCPUs (AMD EPYC).", "rev-vdW-DF2 single point on a slab in our DFT code, with a search for lower electronic states, 3 runs (112 to 137 atoms): 42 to 687 s each on 16 vCPUs (AMD EPYC, AMD EPYC 9755).", "r²SCAN+rVV10 single point on a slab in our DFT code, with a search for lower electronic states, 2 runs (112 to 137 atoms): 257 to 609 s each on 16 vCPUs (AMD EPYC, AMD EPYC 9755).", "optB88-vdW single point on a slab in our DFT code, with a search for lower electronic states, 2 runs (112 to 137 atoms): 103 to 262 s each on 16 vCPUs (AMD EPYC, AMD EPYC 9755).", "RPBE single point on a slab in our DFT code, with a search for lower electronic states, 2 runs (112 to 137 atoms): 89 to 127 s each on 16 vCPUs (Intel Xeon, Intel Xeon 6975P-C).", "searches for saddles and their ends with a learned potential, and not DFT (137 atoms): 30 s on one shared H100.", "rev-vdW-DF2 force constants of an adsorbate by finite differences in our DFT code, 5 runs (137 atoms): 1,472 to 2,963 s each on 16 vCPUs (AMD EPYC 9755, Intel Xeon 6975P-C)."]}